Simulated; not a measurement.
{"formula": "NiPd3Cu4", "space_group": "P4/mmm", "property": "magnetocrystalline anisotropy and orbital moments", "method": {"name": "r²SCAN with spin–orbit coupling, in the projected form, by second variation, summed by tetrahedra", "program": "dft", "known_error": "On 20 ferromagnetic metals in our tests, given their measured structures and orders, it had the measured easy direction for 16 and the anisotropy constant within a factor of two for 10, but another order can reverse its sign. r²SCAN has no unique form for spins that can tilt. On 60 random magnets with small cells, in the DFT code but with smearing, older PAW data and coarser k-meshes, the spin–orbit part in its multicollinear form, which we trust less, differed from the projected form's by a median of 21%, and had the other sign for 6. In the projected form, second variation came within 10% of self-consistent runs for 56 of the 58 of those that had both."}, "notes": ["The anisotropy is for 0 K, and includes the dipolar energy. We haven't tested the orbital moments against measurements.", "An element's sites are numbered as they come in the structure.", "The remaining notes are on the crystal's structure and ground state.", "r²SCAN can give a metal moments that are too large, or that the real one lacks, and can choose the wrong order."], "caution": "The crystal's structure or ground state is in some doubt; see the notes after the results.", "structure": {"cell": {"a": 2.938, "c": 11.748}, "sites": [["Ni", "1a", 0, 0, 0], ["Pd", "1b", 0, 0, 0.5], ["Pd", "2g", 0, 0, 0.2392], ["Cu", "2h", 0.5, 0.5, 0.1093], ["Cu", "2h", 0.5, 0.5, 0.3702]], "relaxed_in": "r²SCAN", "starting_structure": "a calculated one from the Alexandria database"}, "values": {"anisotropy_constant_MJ_per_m3": -0.33, "anisotropy_energy_meV_per_magnetic_atom": -0.21, "easy_plane_at_right_angles_to": "c", "direction_is_clear_of_the_k_point_error": true, "spin_magnetisation_T": 0.08, "orbital_moments_μB": {"spins along c": {"Ni": 0.071, "Cu1": 0.0}, "spins along a": {"Ni": 0.061, "Cu1": 0.003}}}, "ground_state": {"method": "r²SCAN", "program": "dft", "energy_above_hull_meV_per_atom": 44, "magnetic_order": "ferromagnetic", "kind_of_order_is_decided_in_this_method": false}, "notes_on_the_results": {"notes": ["Spin–orbit coupling is added to the collinear state by second variation. In r²SCAN the spin moments within atomic spheres are Ni 0.65, Cu1 0.05 μB.", "The spins lie in the plane at right angles to c. Along c they cost 0.210 meV per magnetic atom more, so K = −0.332 MJ/m³, to within about 0.018 from the k-points and how they are summed.", "In meV per magnetic atom, the energy along a less that along c is made of −0.206 from spin–orbit coupling in second variation with smearing, +0.000 from removing the smearing and −0.004 from the dipolar fields between the atoms (without a sample's shape). Half the change in each element's spin–orbit energy is Ni −0.261, Pd +0.092, Cu −0.033. That splits what two elements cause together equally between them, and would add up to the first part if second order were exact.", "Orbital moments are means over a site's atoms, projected on orthogonalised (Löwdin) atomic orbitals, in second variation, and positive where parallel to the atom's spin.", "The anisotropy field 2|K|/M would be 10.6 T, but no field, magnetic hardness or energy product is given as a value where μ₀M is under 0.2 T.", "The dipolar part is summed over the spin density of the run without spin–orbit coupling. It leaves out each atom's field on itself, taking an atom to be all the points that lie nearest to it.", "In its projected form, r²SCAN sees the spin density only along the direction that is being tested, so a tilt of the spins away from that direction has no exchange field.", "The finest k-mesh has 3,200 points. The directions' energies are summed on it by tetrahedra, which have no smearing but converge more slowly with the k-mesh. The density, the spin and orbital moments and the elements' shares have a Gaussian smearing of 0.1 eV. The PAW data and the cutoff, of 528 eV, are the defaults of the DFT code.", "The remaining notes are on the crystal's structure and ground state.", "The magnetic order is undecided, since the lowest states are too close to rank with confidence."]}, "run_times": {"this_property": ["r²SCAN single point (8 atoms, 400 k-points, spin-polarised): 42 s on 4 vCPUs (Intel Xeon).", "NumPy and SciPy, dipolar sum over the spin density: 6 s on 4 vCPUs (Intel Xeon).", "r²SCAN single point with force-theorem magnetic anisotropy, continued from the converged state (8 atoms, 400 k-points, 3,200-point k-mesh for the non-self-consistent bands, spin-polarised): 4.8 min on 4 vCPUs (Intel Xeon).", "Together these used 22 vCPU-minutes."]}}